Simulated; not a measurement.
{"material": "amorphous SiO₂/largely crystalline HfO₂ with an oxide layer of 75% P and 25% Pr", "family": "dipole layers between amorphous silica and largely crystalline hafnia", "design": {"dopant": "P", "codopant": "Pr", "share": 25}, "added_cations_1e14_per_cm2": {"P": 5.44, "Pr": 1.81}, "method": "Learned potentials made this structure. NEP89 quenched the two films, and PET-MAD relaxed them, and then, with every mass set to 25 u, melted the middle of the stack at 5000 K, held it at 3200 K for 4.5 ps, cooled it to 1400 K in 9 ps and then to 100 K, and relaxed it. r²SCAN in our DFT code at 500 eV (PAW, Γ point, dipole correction) then relaxed it for up to 12 steps, towards 0.12 eV/Å. Atoms tagged 0 stayed where the potentials put them, and those tagged 2 moved as one body. The undoped stacks' and crystalline oxides' values were calculated beforehand in our DFT code, with the same PAW files. A threshold shift is the vacuum step of a blank, which is the same stack with a layer of HfO₂, less this stack's. The learned potential is poor for open 4f shells, so it melted La in place of Pr, and only the DFT relaxation tells the two apart. There Pr is trivalent, with its 4f electrons held in the core, so their levels are left out of the gap. In trials with P alone, no chain of bonds joined the silica to the hafnia in 3 of 16 cells. The shift of such a cell is that of two separate faces with the oxide between them, and not of a bonded gate stack.", "check_against_measurements": "This method missed its check: for six elements, differences between mean shifts were 0.32 V off, where 0.25 was allowed and predicting no change gives 0.44. That supports a large change's direction, and not its size. The other quantities are unchecked. No measured shift was compared for P. No measured shift was compared for Pr.", "limits": "There is no silicon channel, gate metal or fixed charge, and the layer was put at the interface by hand. The potentials have no explicit long-range electrostatics. PET-MAD's energies favour large dipoles more than r²SCAN's do, so it probably exaggerates differences between layers. The slab's free faces can set its gap. The melt's height is fixed by an assumed volume for each oxide, which the added thickness mostly repeats.", "note": "This is one small glass. Its step scatters from glass to glass by 0.6 to 1.2 V, depending on the layer, so only the mean of many is a prediction. A state's shares are as our DFT code divides it among the atoms, and another division would give other shares.", "caution": "Some of these results are doubtful; see the notes after them.", "zero_of_the_shifts": "The blank only adds HfO₂ to HfO₂, which should shift nothing, yet its vacuum step lies 0.26 ± 0.05 V from that of the stack with no layer, for an unknown cause. So the zero of these shifts is unsure by about that much, and those from the blank were mostly more negative than the measured ones.", "threshold_shift_of_all_cells_V": {"mean": -0.481, "standard_error": 0.098, "cells": 127, "mean_from_the_stack_with_no_layer": -0.208}, "r2SCAN": {"vacuum_step_hafnia_less_silica_eV": -1.859, "slab_gap_eV": 4.337, "highest_filled_state_shares": {"Si": 0.01, "O": 0.96, "Hf": 0.03, "Pr": 0.0, "P": 0.01}, "lowest_empty_state_shares": {"Si": 0.0, "O": 0.4, "Hf": 0.59, "Pr": 0.0, "P": 0.0}, "threshold_shift_V": 0.232, "largest_force_left_eV_per_angstrom": 0.059, "dopants": {"P": {"effective_coordination_number": 3.96, "oxygen_bond_angstrom": 1.536, "share_of_its_oxygens_on_Si": 0.12, "share_of_its_oxygens_on_Hf": 0.71}, "Pr": {"effective_coordination_number": 5.01, "oxygen_bond_angstrom": 2.422, "share_of_its_oxygens_on_Si": 0.09, "share_of_its_oxygens_on_Hf": 0.55}}, "Si_O_Si_bridges": 45, "oxygens_on_one_Si": 6, "O_O_bonds": 0}, "structure_from_the_learned_potentials": {"cell_angstrom": [10.5, 10.5, 30.0], "elements": "Si Si O O Si O O Si O Si Si Si O O O O Si Si O O O O Si O O O O O Si O Si O O O O O Si O Si O Si O O O O O O O O O Si O Si Si Si Si O Si O O O O O Si Si O O O O O O Si O O O O O O Hf O O O O O Hf O O Hf O Hf O O Hf O O O Hf Hf O Hf Hf O O Hf O O O O Hf Hf O Hf Hf Hf O O O O Hf O O O O O O O Hf O Hf Hf O O Hf O O O O Hf Hf Hf O Hf O O Pr O P O P P O O O O O P O O O O Pr P P O O O O O O O", "tags": "10011110111001011101001010100101101010011100011111101000111000010011101011221221211222222111112112122221121222212121111222111111212221212121112211111111111111111111111111", "positions_angstrom": [[6.207, 3.359, 13.352], [10.06, 7.42, 6.312], [2.42, 7.739, 7.451], [3.757, 8.065, 9.766], [0.034, 10.213, 13.64], [0.55, 3.527, 9.362], [6.31, 4.843, 10.425], [6.4, 3.985, 6.859], [5.468, 0.081, 10.715], [1.473, 1.716, 12.037], [7.889, 0.866, 12.441], [7.18, 6.887, 6.006], [9.618, 8.591, 7.364], [4.503, 0.564, 13.368], [2.889, 2.609, 8.375], [0.934, 9.575, 10.154], [10.09, 3.438, 10.643], [7.666, 4.603, 9.614], [6.654, 5.325, 5.916], [10.297, 4.774, 11.533], [2.307, 5.9, 5.655], [6.117, 7.909, 5.276], [4.886, 4.762, 11.162], [0.992, 3.598, 6.849], [3.924, 4.146, 10.056], [8.722, 7.001, 5.447], [10.443, 7.285, 10.771], [6.251, 1.048, 8.423], [8.091, 9.01, 7.729], [5.692, 2.814, 14.755], [3.432, 8.661, 8.301], [2.215, 1.234, 10.641], [1.352, 0.487, 13.054], [0.709, 1.144, 8.296], [4.972, 3.67, 12.351], [4.889, 4.062, 7.428], [9.47, 6.131, 11.254], [2.571, 5.163, 8.13], [4.986, 8.916, 5.901], [2.25, 7.926, 11.85], [1.685, 0.278, 9.358], [10.458, 8.924, 12.658], [0.806, 8.001, 5.408], [0.138, 6.085, 7.073], [6.625, 2.439, 6.278], [6.855, 10.18, 12.866], [7.926, 0.858, 10.804], [8.677, 6.416, 12.684], [8.539, 3.371, 10.2], [8.503, 5.946, 9.969], [3.767, 7.698, 11.347], [2.778, 10.134, 8.294], [0.812, 8.488, 11.367], [1.266, 2.675, 8.184], [3.678, 4.028, 8.495], [6.469, 0.862, 6.798], [4.311, 6.199, 11.612], [5.328, 10.141, 12.309], [7.34, 2.347, 12.82], [7.447, 4.266, 8.058], [7.717, 10.283, 6.742], [4.834, 8.659, 7.507], [3.55, 8.438, 5.214], [6.803, 0.258, 9.774], [1.484, 5.181, 6.904], [7.299, 7.582, 7.492], [10.498, 2.176, 11.539], [7.615, 9.452, 9.211], [9.204, 0.589, 13.317], [5.354, 0.035, 5.873], [4.718, 8.651, 12.237], [2.321, 7.546, 5.836], [3.521, 8.865, 18.352], [5.574, 5.576, 20.011], [3.698, 4.366, 24.735], [6.143, 7.86, 24.782], [7.41, 1.042, 20.949], [6.463, 6.108, 22.97], [7.58, 0.86, 23.25], [3.295, 5.588, 18.743], [3.742, 6.105, 22.774], [2.485, 2.605, 18.843], [2.382, 7.807, 21.124], [8.996, 9.608, 22.774], [7.58, 4.359, 23.256], [8.95, 7.86, 24.731], [3.696, 0.861, 24.726], [2.331, 7.857, 23.252], [6.138, 0.856, 24.775], [2.318, 5.594, 16.889], [4.88, 8.104, 20.592], [8.03, 2.651, 18.836], [6.289, 1.667, 19.155], [6.134, 0.177, 15.94], [8.944, 0.862, 24.727], [7.955, 9.021, 16.427], [6.491, 9.107, 20.008], [10.244, 6.108, 24.359], [0.888, 6.912, 18.103], [2.331, 4.359, 23.256], [4.996, 9.606, 24.354], [6.462, 2.61, 22.968], [1.216, 9.609, 22.972], [5.1, 4.402, 18.08], [0.227, 3.174, 19.814], [6.142, 4.355, 24.786], [7.869, 4.261, 21.13], [8.99, 2.613, 22.774], [4.993, 6.106, 24.362], [2.328, 0.86, 23.255], [3.741, 2.616, 22.776], [7.491, 6.076, 20.345], [7.583, 7.858, 23.256], [3.348, 2.667, 20.698], [1.212, 6.107, 22.965], [0.388, 1.69, 17.772], [2.802, 2.254, 15.294], [7.685, 7.937, 21.178], [8.934, 2.483, 20.618], [8.948, 4.366, 24.732], [3.744, 9.606, 22.77], [1.211, 2.608, 22.965], [6.957, 7.602, 18.812], [2.638, 0.856, 21.199], [2.702, 4.475, 21.158], [9.976, 0.71, 20.702], [10.467, 9.447, 20.819], [4.042, 4.827, 16.508], [10.243, 9.607, 24.361], [3.741, 6.255, 20.587], [0.893, 7.856, 24.782], [0.887, 0.86, 24.784], [4.993, 2.608, 24.361], [5.035, 0.15, 19.953], [0.891, 4.356, 24.782], [6.768, 5.244, 17.447], [3.7, 7.859, 24.724], [3.337, 9.552, 20.404], [10.242, 2.609, 24.359], [7.086, 7.142, 16.789], [5.408, 2.446, 17.518], [4.566, 1.252, 15.233], [6.467, 9.607, 22.962], [8.99, 6.11, 22.774], [9.144, 3.174, 16.449], [1.856, 4.601, 15.026], [1.73, 3.133, 14.594], [0.348, 2.602, 14.931], [9.917, 7.039, 18.468], [8.055, 5.714, 13.942], [5.088, 3.07, 19.98], [7.015, 10.369, 18.27], [9.738, 8.502, 19.083], [0.254, 9.845, 15.175], [5.218, 8.045, 16.627], [7.41, 10.392, 16.715], [3.5, 9.958, 16.164], [1.462, 9.774, 19.622], [2.768, 7.578, 16.363], [9.377, 6.062, 19.526], [0.946, 9.836, 17.224], [1.007, 2.872, 18.529], [3.824, 8.607, 16.864], [8.437, 0.978, 16.491], [6.885, 4.857, 13.384], [7.42, 6.794, 14.796], [0.886, 4.1, 17.58], [2.022, 2.964, 13.016], [9.112, 6.844, 17.187], [8.992, 4.826, 14.714]]}, "structure_after_r2SCAN": {"cell_angstrom": [10.5, 10.5, 30.0], "elements": "Si Si O O Si O O Si O Si Si Si O O O O Si Si O O O O Si O O O O O Si O Si O O O O O Si O Si O Si O O O O O O O O O Si O Si Si Si Si O Si O O O O O Si Si O O O O O O Si O O O O O O Hf O O O O O Hf O O Hf O Hf O O Hf O O O Hf Hf O Hf Hf O O Hf O O O O Hf Hf O Hf Hf Hf O O O O Hf O O O O O O O Hf O Hf Hf O O Hf O O O O Hf Hf Hf O Hf O O Pr O P O P P O O O O O P O O O O Pr P P O O O O O O O", "tags": "10011110111001011101001010100101101010011100011111101000111000010011101011221221211222222111112112122221121222212121111222111111212221212121112211111111111111111111111111", "positions_angstrom": [[6.36, 3.401, 13.171], [10.06, 7.42, 6.312], [2.42, 7.739, 7.451], [3.777, 8.09, 9.77], [0.079, 10.159, 13.518], [0.518, 3.526, 9.336], [6.314, 4.998, 10.319], [6.4, 3.985, 6.859], [5.496, 0.118, 10.694], [1.514, 1.685, 11.944], [7.959, 0.812, 12.354], [7.18, 6.887, 6.006], [9.618, 8.591, 7.364], [4.646, 0.745, 13.294], [2.889, 2.609, 8.375], [0.943, 9.572, 10.098], [10.078, 3.416, 10.629], [7.688, 4.641, 9.59], [6.654, 5.325, 5.916], [10.333, 4.752, 11.504], [2.307, 5.9, 5.655], [6.117, 7.909, 5.276], [4.925, 4.836, 11.104], [0.992, 3.598, 6.849], [3.93, 4.194, 10.046], [8.722, 7.001, 5.447], [10.636, 7.216, 10.602], [6.251, 1.048, 8.423], [8.091, 9.01, 7.729], [5.913, 3.028, 14.65], [3.432, 8.661, 8.301], [2.258, 1.217, 10.568], [1.403, 0.454, 12.961], [0.709, 1.144, 8.296], [5.079, 3.705, 12.246], [4.889, 4.062, 7.428], [9.604, 6.134, 11.11], [2.571, 5.163, 8.13], [4.986, 8.916, 5.901], [2.288, 7.964, 11.856], [1.689, 0.274, 9.321], [10.448, 8.892, 12.516], [0.806, 8.001, 5.408], [0.138, 6.085, 7.073], [6.625, 2.439, 6.278], [6.926, 10.134, 12.784], [7.993, 0.832, 10.723], [8.824, 6.557, 12.502], [8.509, 3.398, 10.236], [8.612, 5.942, 9.852], [3.805, 7.752, 11.357], [2.778, 10.134, 8.294], [0.87, 8.465, 11.278], [1.266, 2.675, 8.184], [3.678, 4.028, 8.495], [6.469, 0.862, 6.798], [4.357, 6.253, 11.619], [5.378, 10.205, 12.289], [7.42, 2.292, 12.72], [7.447, 4.266, 8.058], [7.717, 10.283, 6.742], [4.834, 8.659, 7.507], [3.55, 8.438, 5.214], [6.819, 0.25, 9.749], [1.484, 5.181, 6.904], [7.299, 7.582, 7.492], [10.523, 2.145, 11.492], [7.597, 9.422, 9.204], [9.271, 0.565, 13.228], [5.354, 0.035, 5.873], [4.711, 8.737, 12.257], [2.321, 7.546, 5.836], [3.639, 8.879, 18.033], [5.741, 5.653, 19.599], [3.916, 4.436, 24.306], [6.361, 7.93, 24.354], [7.561, 1.135, 20.542], [6.681, 6.179, 22.542], [7.798, 0.931, 22.822], [3.442, 5.634, 18.342], [3.96, 6.175, 22.345], [2.668, 2.708, 18.424], [2.612, 7.838, 20.728], [9.215, 9.678, 22.345], [7.799, 4.43, 22.828], [9.169, 7.931, 24.302], [3.915, 0.931, 24.297], [2.55, 7.928, 22.823], [6.356, 0.926, 24.346], [2.501, 5.722, 16.471], [5.102, 8.177, 20.232], [8.173, 2.736, 18.417], [6.443, 1.719, 18.762], [6.271, 0.267, 15.641], [9.163, 0.933, 24.298], [8.067, 9.081, 16.006], [6.686, 9.196, 19.64], [10.463, 6.178, 23.931], [1.063, 7.059, 17.62], [2.55, 4.43, 22.828], [5.214, 9.676, 23.925], [6.68, 2.681, 22.539], [1.435, 9.679, 22.544], [5.25, 4.504, 17.7], [0.414, 3.256, 19.436], [6.36, 4.426, 24.357], [8.072, 4.352, 20.692], [9.208, 2.684, 22.345], [5.212, 6.177, 23.933], [2.546, 0.93, 22.826], [3.959, 2.686, 22.347], [7.68, 6.147, 19.852], [7.801, 7.928, 22.827], [3.536, 2.747, 20.275], [1.431, 6.178, 22.536], [0.569, 1.769, 17.412], [2.916, 2.406, 15.148], [7.949, 8.005, 20.744], [9.104, 2.579, 20.181], [9.167, 4.436, 24.303], [3.963, 9.676, 22.341], [1.43, 2.679, 22.536], [7.131, 7.708, 18.431], [2.844, 0.943, 20.783], [2.899, 4.545, 20.743], [10.068, 0.759, 20.202], [10.521, 9.501, 20.413], [4.275, 5.036, 16.105], [10.462, 9.678, 23.932], [3.916, 6.324, 20.173], [1.111, 7.926, 24.353], [1.106, 0.93, 24.355], [5.212, 2.679, 23.932], [5.208, 0.213, 19.527], [1.11, 4.426, 24.353], [6.98, 5.321, 17.201], [3.919, 7.929, 24.296], [3.53, 9.613, 20.061], [10.461, 2.679, 23.93], [7.232, 7.229, 16.425], [5.433, 2.468, 17.149], [4.748, 1.493, 15.162], [6.686, 9.677, 22.534], [9.209, 6.181, 22.345], [9.272, 3.238, 16.135], [2.009, 4.713, 14.682], [1.866, 3.218, 14.353], [0.474, 2.716, 14.658], [10.093, 7.163, 17.992], [8.163, 5.774, 13.672], [5.281, 3.151, 19.579], [7.24, 10.436, 17.912], [9.909, 8.625, 18.591], [0.301, 9.756, 15.029], [5.39, 8.181, 16.313], [7.579, 10.46, 16.342], [3.647, 10.11, 15.949], [1.619, 9.787, 19.372], [2.967, 7.704, 15.958], [9.59, 6.187, 19.072], [1.264, 9.945, 16.966], [1.183, 2.973, 18.132], [3.991, 8.711, 16.535], [8.584, 1.054, 16.106], [7.15, 4.83, 12.99], [7.355, 6.786, 14.459], [1.035, 4.202, 17.2], [2.169, 2.947, 12.809], [9.258, 6.933, 16.746], [9.093, 4.964, 14.527]]}, "notes_on_the_results": {"known_limit": "Where our DFT code holds a lanthanide's 4f shell in the core, it uses pslibrary's PAW files with an added f projector. That projector was set by agreement with VASP, so a repeat in VASP isn't wholly independent. "}, "run_times": ["melt and quench of 2 cells with the learned potential PET-MAD, 64 runs (170 atoms): 2,153 to 7,219 s each on 4 vCPUs (AMD EPYC, Intel Xeon).", "r²SCAN relaxation in our DFT code, 128 runs (170 atoms): 154 to 1,458 s each on 16 vCPUs (AMD EPYC, Intel Xeon).", "HSE06 single point in our DFT code, 4 runs (170 atoms): 589 to 889 s each on 16 vCPUs (AMD EPYC, Intel Xeon)."]}